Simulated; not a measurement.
{"formula": "RbI2Br", "space_group": "Pnma", "property": "orbital make-up of the electronic states", "method": {"name": "r²SCAN+rVV10, with Löwdin's projections of the states", "program": "our DFT code", "known_error": "In our tests on 61 crystals, our DFT code and VASP agreed within 0.05 eV on a centre and 1 point on a share nine times in ten, but another choice of orbitals often changes a share by 10 to 60% of itself, and typically moves a centre by 0.1 eV, or by 0.3 for an early metal's d and 0.7 for a metal's p."}, "notes": ["Our DFT code projects the states on free atoms' orbitals, made orthogonal by Löwdin's method, and our own script averages over energy, so counts and shares are approximate.", "A shell's centre is the mean energy of the middle 80% of its filled states, over all its element's atoms, and its marks are the means around their 10% and 90% points. Its count includes its share of the bonds, so a formally empty shell has one too.", "Energies are from the valence-band top, and states are counted down to −17 eV. A shell may have gaps between its marks, so its centre is a mean and needn't be a level. Weight in a distant band can pull a mark far out, and the centre too.", "The shares of the highest filled and the lowest empty state are means over any states that are degenerate with them. Those within 0.3 eV can differ, since a flatter band nearby can outweigh that state.", "The rest of the states lies in shells that aren't named, such as most elements' outer s, or in no orbital, as between the atoms. Most metals' empty p shells aren't projected on, so their neighbours' counts and shares take in part of that weight.", "These states are calculated without spin–orbit coupling, which would split Br 4p, I 5p and Rb 4p.", "The remaining notes are on the crystal's structure and ground state.", "The gap of a halide in r²SCAN+rVV10 is typically 25 to 35% too narrow, by our tests.", "With spin–orbit coupling a gap in r²SCAN+rVV10 is usually too narrow, so it needn't be nearer the real one than the gap without."], "structure": {"cell": {"a": 10.504, "b": 6.326, "c": 9.421}, "sites": [["Rb", "4c", 0.1637, 0.25, 0.0429], ["I", "4c", 0.1282, 0.25, 0.5454], ["I", "4c", 0.4214, 0.25, 0.7627], ["Br", "4c", 0.3423, 0.25, 0.3538]], "relaxed_in": "r²SCAN+rVV10", "starting_structure": "a calculated one from the Open Quantum Materials Database"}, "values": {"filled_shells": {"Rb 4p": {"electrons_per_atom": 6.0, "centre_eV": -9.74, "lower_mark_eV": -9.8, "upper_mark_eV": -9.7}, "I 5p": {"electrons_per_atom": 5.1, "centre_eV": -1.58, "lower_mark_eV": -3.9, "upper_mark_eV": -0.2}, "Br 4p": {"electrons_per_atom": 5.6, "centre_eV": -1.35, "lower_mark_eV": -3.0, "upper_mark_eV": -0.4}}, "shares_within_0.3_eV_of_the_valence_band_top_percent": {"I 5p": 83, "Br 4p": 16, "the rest": 1}, "shares_within_0.3_eV_of_the_conduction_band_bottom_percent": {"I 5p": 77, "Br 4p": 16, "the rest": 6}, "shares_of_the_highest_filled_state_percent": {"I 5p": 78, "Br 4p": 21, "the rest": 2}, "shares_of_the_lowest_empty_state_percent": {"I 5p": 74, "Br 4p": 16, "the rest": 10}}, "ground_state": {"method": "r²SCAN+rVV10", "program": "our DFT code", "energy_above_hull_meV_per_atom": 0, "magnetic_order": "none"}, "notes_on_the_results": {"notes": ["The highest energy at which Rb 4p holds most of the states is −9.62 eV, and the next band begins 5.35 eV above that."]}, "run_times": {"this_property": ["Our DFT code, r²SCAN+rVV10 single point with density of states (16 atoms, 36 k-points, 324-point k-mesh for the density of states): 52 s on 16 vCPUs (Intel Xeon)."]}}